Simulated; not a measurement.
{"material": "amorphous SiO₂/largely crystalline HfO₂ with an oxide layer of La, at 3.6×10¹⁴ cations/cm²", "family": "thinner and thicker dipole layers between amorphous silica and largely crystalline hafnia", "design": {"dopant": "La", "codopant": null, "share": 50, "cations": 4}, "added_cations_1e14_per_cm2": {"La": 3.63}, "method": "Learned potentials made this structure. NEP89 quenched the two films, and PET-MAD relaxed them, and then, with every mass set to 25 u, melted the middle of the stack at 5000 K, held it at 3200 K for 4.5 ps, cooled it to 1400 K in 9 ps and then to 100 K, and relaxed it. r²SCAN at 500 eV (PAW, Γ point, dipole correction) then relaxed it for up to 12 steps, towards 0.12 eV/Å. Atoms tagged 0 stayed where the potentials put them, and those tagged 2 moved as one body. The undoped stacks' and crystalline oxides' values were calculated beforehand in the DFT code, with the same PAW files. A threshold shift is the vacuum step of a blank, which is the same stack with a layer of HfO₂, less this stack's. The blank's layer has as many cations as this one. What HSE06 adds to the blank is taken from a blank with eight. No cell was tested for whether bonds still join the silica to the hafnia.", "check_against_measurements": "At this dose the method failed its check. With La, Al and Y, mean shifts from the blank were 0.165 V off, where predicting no shift gives 0.166, though the three came out in the measured order. From the stack with no layer, which wasn't the check's zero, they were 0.05 V off. The measured values were interpolated or scaled from other doses, and the other elements and quantities are unchecked at this one. Measured with La alone, in other stacks: −55 mV for each 10¹⁴/cm² (Suarez-Segovia et al., IEEE Electron Device Letters), and −0.35 V from a cap of unknown dose (Sato et al., VLSI Symposium 2008).", "limits": "There is no silicon channel, gate metal or fixed charge, and the layer was put at the interface by hand. The potentials have no explicit long-range electrostatics. PET-MAD's energies favour large dipoles more than r²SCAN's do, so it probably exaggerates differences between layers. The slab's free faces can set its gap. The melt's height is fixed by an assumed volume for each oxide, which the added thickness mostly repeats.", "note": "This is one small glass. Its step scatters from glass to glass by 0.6 to 1.2 V, depending on the layer, so only the mean of many is a prediction. A state's shares are as the DFT code divides it among the atoms, and another division would give other shares.", "zero_of_the_shifts": "The blank only adds HfO₂ to HfO₂, which should shift nothing, yet its vacuum step lies 0.21 ± 0.05 V from that of the stack with no layer, for an unknown cause. So the zero of these shifts is unsure by about that much, and those from the blank were mostly more negative than the measured ones.", "threshold_shift_of_all_cells_V": {"mean": -0.358, "standard_error": 0.069, "cells": 128, "mean_from_the_stack_with_no_layer": -0.145}, "r2SCAN": {"vacuum_step_hafnia_less_silica_eV": -0.272, "slab_gap_eV": 4.23, "highest_filled_state_shares": {"O": 0.95, "Si": 0.0, "Hf": 0.04, "La": 0.02}, "lowest_empty_state_shares": {"O": 0.62, "Si": 0.13, "Hf": 0.07, "La": 0.18}, "threshold_shift_V": -1.546, "largest_force_left_eV_per_angstrom": 0.109, "dopants": {"La": {"effective_coordination_number": 4.88, "oxygen_bond_angstrom": 2.382, "share_of_its_oxygens_on_Si": 0.41, "share_of_its_oxygens_on_Hf": 0.71}}, "Si_O_Si_bridges": 42, "oxygens_on_one_Si": 12, "O_O_bonds": 0}, "structure_from_the_learned_potentials": {"cell_angstrom": [10.5, 10.5, 28.0], "elements": "O O O Si O O Si Si O O O O O O Si O O Si Si O O O Si O O Si Si Si Si O O O Si Si O O O O O O O O O Si O Si O O O O O O Si Si Si O Si O Si O Si O O Si O Si Si O O O O O O O Hf Hf O O O Hf O O O Hf O Hf Hf O O O O Hf O Hf O O Hf O Hf O Hf O O Hf O Hf O O O O O O Hf O O O O Hf Hf Hf O O O O O Hf O Hf O O O Hf Hf Hf O O Hf O Hf O O O O O La O O La La O O O O La", "tags": "0101010001001100011110011111000000101000011100110011001110000000111100112121111221111222211111112111122221221222211122112221111212112112212211211111111111", "positions_angstrom": [[1.491, 1.993, 8.794], [2.126, 4.287, 10.079], [9.067, 2.102, 5.289], [7.854, 4.634, 15.013], [9.126, 8.83, 7.446], [9.993, 8.035, 14.131], [10.117, 4.784, 8.17], [3.852, 3.66, 6.457], [1.049, 8.034, 7.513], [5.258, 8.399, 10.11], [8.272, 7.332, 5.446], [5.706, 0.946, 8.015], [7.487, 2.18, 9.694], [0.353, 10.181, 8.795], [5.2, 6.271, 7.072], [8.322, 10.027, 5.251], [3.523, 3.583, 8.018], [0.81, 0.873, 9.749], [3.213, 1.263, 11.514], [1.0, 6.258, 11.478], [7.846, 7.851, 12.538], [2.605, 4.09, 5.545], [10.39, 8.672, 8.449], [0.768, 3.858, 12.284], [8.051, 1.259, 12.251], [8.5, 7.434, 13.988], [8.382, 1.258, 10.721], [0.851, 4.763, 10.928], [1.323, 4.971, 5.92], [8.034, 4.657, 5.642], [4.728, 7.453, 6.066], [4.507, 6.543, 8.519], [7.152, 0.854, 8.767], [3.943, 8.838, 6.362], [2.601, 7.862, 10.132], [4.949, 4.838, 6.368], [10.106, 4.744, 9.803], [9.481, 3.463, 7.466], [6.614, 1.457, 5.57], [8.233, 0.871, 7.548], [0.058, 4.29, 5.18], [7.697, 10.341, 9.965], [4.398, 0.318, 11.931], [3.972, 7.972, 9.245], [1.112, 4.947, 7.548], [1.286, 8.006, 5.9], [9.976, 1.438, 10.5], [3.684, 2.234, 10.277], [4.82, 10.1, 5.935], [6.773, 6.34, 7.333], [5.824, 5.614, 11.726], [10.398, 7.938, 9.903], [9.26, 3.594, 5.849], [5.319, 1.043, 6.425], [2.707, 3.016, 9.265], [6.364, 4.613, 14.39], [2.09, 3.578, 13.325], [9.29, 6.03, 7.531], [9.034, 8.709, 5.822], [0.013, 8.662, 5.172], [8.076, 6.075, 6.449], [2.578, 8.879, 5.512], [1.52, 6.485, 5.423], [8.101, 0.973, 5.925], [8.613, 3.23, 15.099], [0.928, 8.753, 13.927], [1.208, 7.769, 10.963], [1.135, 8.723, 12.27], [3.565, 8.89, 7.941], [4.25, 2.17, 6.029], [1.881, 0.49, 10.896], [7.47, 7.962, 15.166], [6.738, 5.31, 22.122], [5.143, 6.709, 18.218], [4.026, 5.547, 22.221], [1.584, 7.274, 17.511], [2.193, 8.035, 14.652], [0.19, 1.649, 16.574], [1.422, 3.317, 14.778], [4.143, 1.644, 22.261], [8.05, 0.195, 22.263], [8.653, 5.809, 14.172], [7.743, 3.972, 19.119], [8.994, 5.478, 18.518], [4.795, 7.764, 13.276], [6.808, 7.237, 21.435], [1.244, 3.503, 20.652], [5.105, 7.26, 22.654], [10.324, 3.427, 22.241], [3.217, 4.727, 13.296], [8.139, 7.342, 17.925], [1.253, 10.485, 16.802], [0.207, 8.64, 16.814], [6.848, 10.285, 16.046], [8.072, 1.238, 19.912], [5.131, 3.484, 18.862], [9.401, 9.018, 22.056], [0.056, 7.084, 18.885], [3.793, 5.051, 18.389], [8.008, 0.163, 14.56], [9.416, 8.883, 18.464], [7.867, 7.995, 22.828], [8.153, 6.12, 20.29], [9.016, 5.047, 21.815], [5.534, 1.894, 20.828], [4.459, 8.776, 18.606], [2.557, 2.054, 21.179], [4.737, 5.334, 20.406], [0.887, 10.254, 14.619], [2.172, 4.96, 21.658], [2.821, 10.436, 22.42], [8.326, 8.951, 20.346], [6.228, 3.816, 20.673], [4.859, 6.554, 15.507], [3.164, 9.439, 20.087], [2.73, 1.316, 17.245], [10.1, 6.707, 22.301], [4.016, 8.874, 21.89], [4.949, 5.697, 13.497], [4.149, 8.387, 15.049], [4.474, 3.594, 22.736], [5.334, 10.455, 22.381], [7.861, 3.234, 21.72], [5.202, 0.163, 18.725], [8.32, 10.209, 17.476], [4.66, 1.961, 17.682], [0.65, 10.164, 18.762], [9.228, 1.739, 21.598], [10.243, 4.142, 17.585], [0.049, 0.289, 22.208], [5.627, 8.772, 16.857], [6.523, 6.883, 16.719], [6.67, 0.054, 20.755], [1.592, 3.408, 16.837], [2.112, 5.525, 16.867], [2.72, 7.287, 22.116], [1.53, 0.158, 20.687], [6.338, 1.633, 16.673], [1.136, 6.765, 20.909], [5.641, 8.708, 20.488], [0.187, 1.829, 20.112], [10.363, 5.016, 20.232], [0.678, 8.734, 21.024], [2.954, 8.831, 17.153], [8.644, 2.212, 17.816], [7.711, 5.189, 16.589], [3.735, 3.636, 16.823], [6.274, 9.923, 12.682], [9.741, 1.587, 14.044], [5.183, 10.095, 14.739], [2.67, 2.162, 12.764], [2.646, 6.807, 19.197], [2.204, 3.833, 18.913], [6.934, 6.926, 10.589]]}, "structure_after_r2SCAN": {"cell_angstrom": [10.5, 10.5, 28.0], "elements": "O O O Si O O Si Si O O O O O O Si O O Si Si O O O Si O O Si Si Si Si O O O Si Si O O O O O O O O O Si O Si O O O O O O Si Si Si O Si O Si O Si O O Si O Si Si O O O O O O O Hf Hf O O O Hf O O O Hf O Hf Hf O O O O Hf O Hf O O Hf O Hf O Hf O O Hf O Hf O O O O O O Hf O O O O Hf Hf Hf O O O O O Hf O Hf O O O Hf Hf Hf O O Hf O Hf O O O O O La O O La La O O O O La", "tags": "0101010001001100011110011111000000101000011100110011001110000000111100112121111221111222211111112111122221221222211122112221111212112112212211211111111111", "positions_angstrom": [[1.491, 1.993, 8.794], [2.094, 4.299, 10.044], [9.067, 2.102, 5.289], [7.524, 4.212, 14.84], [9.126, 8.83, 7.446], [9.668, 7.646, 13.855], [10.117, 4.784, 8.17], [3.852, 3.66, 6.457], [1.049, 8.034, 7.513], [5.213, 8.303, 10.165], [8.272, 7.332, 5.446], [5.706, 0.946, 8.015], [7.515, 2.159, 9.706], [0.323, 10.191, 8.716], [5.2, 6.271, 7.072], [8.322, 10.027, 5.251], [3.523, 3.583, 8.018], [0.793, 0.84, 9.707], [3.158, 1.144, 11.44], [0.951, 6.168, 11.466], [7.532, 7.305, 12.357], [2.605, 4.09, 5.545], [10.39, 8.672, 8.449], [0.593, 3.658, 12.129], [7.92, 1.084, 12.209], [8.196, 6.965, 13.82], [8.359, 1.159, 10.719], [0.792, 4.683, 10.897], [1.323, 4.971, 5.92], [8.034, 4.657, 5.642], [4.728, 7.453, 6.066], [4.507, 6.543, 8.519], [7.152, 0.854, 8.767], [3.943, 8.838, 6.362], [2.547, 7.795, 10.102], [4.949, 4.838, 6.368], [10.052, 4.708, 9.782], [9.481, 3.463, 7.466], [6.614, 1.457, 5.57], [8.233, 0.871, 7.548], [0.058, 4.29, 5.18], [7.672, 10.294, 9.904], [4.382, 0.234, 11.789], [3.932, 7.962, 9.26], [1.112, 4.947, 7.548], [1.286, 8.006, 5.9], [9.964, 1.32, 10.534], [3.636, 2.237, 10.308], [4.82, 10.1, 5.935], [6.773, 6.34, 7.333], [5.365, 5.183, 11.447], [10.373, 7.887, 9.855], [9.26, 3.594, 5.849], [5.319, 1.043, 6.425], [2.698, 3.018, 9.27], [6.093, 4.25, 14.098], [1.788, 3.264, 13.249], [9.29, 6.03, 7.531], [9.034, 8.709, 5.822], [0.013, 8.662, 5.172], [8.076, 6.075, 6.449], [2.578, 8.879, 5.512], [1.52, 6.485, 5.423], [8.101, 0.973, 5.925], [8.23, 2.788, 14.978], [0.604, 8.38, 13.807], [1.143, 7.67, 10.918], [0.956, 8.624, 12.202], [3.565, 8.89, 7.941], [4.25, 2.17, 6.029], [1.91, 0.323, 10.739], [7.132, 7.48, 14.964], [6.246, 4.832, 21.914], [4.696, 6.263, 17.992], [3.534, 5.07, 22.014], [1.143, 6.812, 17.315], [1.83, 7.585, 14.492], [-0.196, 1.209, 16.43], [1.003, 2.912, 14.613], [3.651, 1.167, 22.054], [7.558, -0.282, 22.056], [8.436, 5.358, 14.066], [7.294, 3.494, 18.915], [8.532, 5.013, 18.328], [4.437, 7.365, 13.062], [6.316, 6.76, 21.228], [0.752, 3.026, 20.445], [4.612, 6.782, 22.447], [9.832, 2.95, 22.033], [2.88, 4.429, 13.271], [7.698, 6.892, 17.739], [0.866, 10.022, 16.682], [-0.232, 8.175, 16.622], [6.442, 9.862, 15.832], [7.58, 0.758, 19.714], [4.686, 3.027, 18.655], [8.908, 8.54, 21.849], [-0.393, 6.613, 18.687], [3.354, 4.604, 18.189], [7.636, -0.305, 14.358], [8.959, 8.41, 18.267], [7.374, 7.518, 22.621], [7.661, 5.643, 20.083], [8.524, 4.569, 21.608], [5.041, 1.416, 20.621], [4.015, 8.33, 18.402], [2.065, 1.576, 20.972], [4.244, 4.857, 20.199], [0.553, 9.837, 14.558], [1.68, 4.482, 21.451], [2.329, 9.959, 22.213], [7.833, 8.473, 20.139], [5.736, 3.338, 20.466], [4.49, 6.126, 15.278], [2.691, 8.984, 19.867], [2.332, 0.842, 17.102], [9.607, 6.229, 22.094], [3.524, 8.396, 21.683], [4.626, 5.326, 13.291], [3.794, 7.969, 14.836], [3.981, 3.117, 22.528], [4.842, 9.977, 22.174], [7.369, 2.757, 21.512], [4.778, -0.299, 18.515], [7.902, 9.751, 17.264], [4.244, 1.52, 17.466], [0.183, 9.693, 18.585], [8.735, 1.262, 21.391], [9.806, 3.703, 17.408], [-0.444, -0.188, 22.001], [5.21, 8.335, 16.629], [6.112, 6.454, 16.517], [6.178, -0.423, 20.548], [1.146, 2.97, 16.691], [1.673, 5.073, 16.658], [2.227, 6.81, 21.909], [1.038, -0.32, 20.48], [5.934, 1.194, 16.472], [0.644, 6.287, 20.702], [5.149, 8.231, 20.28], [-0.318, 1.366, 19.888], [9.878, 4.545, 20.029], [0.186, 8.256, 20.817], [2.512, 8.396, 16.97], [8.226, 1.739, 17.654], [7.277, 4.751, 16.397], [3.294, 3.182, 16.624], [6.076, 9.522, 12.481], [9.46, 1.175, 14.011], [4.842, 9.65, 14.495], [2.47, 1.891, 12.714], [2.193, 6.344, 18.99], [1.756, 3.38, 18.723], [6.641, 6.4, 10.419]]}, "run_times": ["melt and quench of 2 cells with the learned potential PET-MAD, 64 runs (154 atoms): 1,943 to 4,357 s each on 4 vCPUs (AMD EPYC, Intel Xeon).", "r²SCAN relaxation, 128 runs (154 atoms): 103 to 865 s each on 16 vCPUs (AMD EPYC, Intel Xeon).", "HSE06 single point, 4 runs (154 atoms): 361 to 417 s each on 16 vCPUs (AMD EPYC)."]}